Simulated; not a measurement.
{"series": "Knocking the modifier's own atom off bare TiN(100), along the normal (2 in the cell, or 2.8 per nm²)", "what_changes": "the modifier, and with it the site", "about": "These values are gathered from the members' own records, and the series may have further members that aren't given here. A pair of members is compared in the methods that have both. The methods disagree on it if two put it in opposite orders, each by more than any stated margin, and it's otherwise too close to tell if one is within that margin. Signs are counted likewise. A percentage is null where the mean size is within the margin. Agreement between methods doesn't show that they're right.", "quantities": [{"quantity": "the least kick that takes it off, in eV", "methods_and_checks": ["Molecular dynamics in r²SCAN in VASP, on few k-points, with each threshold found to within 3%. Where surfaces are compared, each has one site, chosen for its few bonds to the host, and beside a foreign atom if any is. It needn't be the easiest site. A group's atoms all get the same velocity, and the threshold for a recoil of just one of them could be quite different. A sample was searched again in other functionals. Three thresholds in r²SCAN were checked against electron-beam damage. A threshold's largest part is the energy to free an atom, which was checked by 24 elements' cohesive energies, without zero-point or spin–orbit terms. In r²SCAN those are a mean of 0.36 eV (6%) off, and the differences between elements 0.51 eV (25%), of which 94% have the right sign. The three thresholds meet the marks that were set beforehand, and those differences miss theirs, of 20%. Neither check has a surface of this sort, so it's unchecked."], "members": [{"member": "added Cl: Cl from atom 48, with 1 bond to Ti", "note": "Its own record lists doubts.", "r²SCAN": 4.21}, {"member": "added F: F from atom 64, with 1 bond to Ti", "note": "Its own record lists doubts.", "r²SCAN": 6.21, "PBEsol": 6.21, "RPBE": 5.91}, {"member": "added O: O from atom 64, with 1 bond to Ti", "r²SCAN": 7.93}]}, {"quantity": "the frozen removal energy, in eV", "methods_and_checks": ["In VASP, on few k-points. The energy to take the kicked atoms far away with every atom frozen, theirs and the slab's, as single points on the r²SCAN structure. The slab and the free atoms are each neutral, and each the lowest that a few starting spins led to. The other methods start from r²SCAN's electronic states, and only rVV10 has long-range dispersion. Nothing relaxes, so it's more than a desorption energy. It can't be measured."], "members": [{"member": "added Cl: Cl from atom 48, with 1 bond to Ti", "note": "Its own record lists doubts.", "r²SCAN": 4.34, "r²SCAN+rVV10": 4.5, "PBEsol": 4.39, "RPBE": 3.97}, {"member": "added F: F from atom 64, with 1 bond to Ti", "note": "Its own record lists doubts.", "r²SCAN": 6.11, "r²SCAN+rVV10": 6.16, "PBEsol": 6.26, "RPBE": 5.75}, {"member": "added O: O from atom 64, with 1 bond to Ti", "r²SCAN": 7.13, "r²SCAN+rVV10": 7.17, "PBEsol": 7.71, "RPBE": 7.02}], "agreement": {"margin": 0.1, "all methods": {"on_each_member's_sign": {"agree": 3, "disagree": 0}, "on_each_pair's_order": {"agree": 3, "disagree": 0}}, "r²SCAN+rVV10 against r²SCAN": {"on_each_member's_sign": {"agree": 3, "disagree": 0}, "on_each_pair's_order": {"agree": 3, "disagree": 0}, "mean_difference": 0.0833, "mean_absolute_difference_as_percent_of_the_mean_size": 1.4, "mean_absolute_difference_in_changes_between_members_as_percent_of_their_mean_size": 4.3}, "PBEsol against r²SCAN": {"on_each_member's_sign": {"agree": 3, "disagree": 0}, "on_each_pair's_order": {"agree": 3, "disagree": 0}, "mean_difference": 0.26, "mean_absolute_difference_as_percent_of_the_mean_size": 4.4, "mean_absolute_difference_in_changes_between_members_as_percent_of_their_mean_size": 19.0}, "RPBE against r²SCAN": {"on_each_member's_sign": {"agree": 3, "disagree": 0}, "on_each_pair's_order": {"agree": 3, "disagree": 0}, "mean_difference": -0.28, "mean_absolute_difference_as_percent_of_the_mean_size": 4.8, "mean_absolute_difference_in_changes_between_members_as_percent_of_their_mean_size": 9.3}}}]}